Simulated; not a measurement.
{"formula": "Hf3O3N2", "space_group": "Cm", "property": "point defect", "of": {"defect": "Cl on O's site", "site": ["O", "2a", 0.9054, 0, 0.8198]}, "method": {"name": "r²SCAN supercell at one k-point, searched from several starting structures in PBEsol, relaxed in VASP, given its energies by single points in our DFT code, corrected for its size, and set against HSE06's band edges", "program": "VASP 6.6.1 for the supercells' structures, with our DFT code for their energies, our DFT code for the band edges and the permittivity, and pydefect 0.10.1 for the correction", "known_error": "Twenty donors' levels were 0.15 eV from measured ones on average, but the seven deeper than 0.1 eV were 0.4 off and the worst 1.4; formation energies were 0.5 eV off for Schottky and Frenkel pairs, nearly all in halides, and a like calculation of neutral oxygen vacancies was 0.8 eV off. All those tests but the oxygen vacancies' had VASP's energies for the supercells, and not our DFT code's. The cells weren't relaxed again in our DFT code, which would usually change the energies only slightly. A capture's relaxation and emission peak are more sensitive to that."}, "notes": ["The remaining notes are on the crystal's structure and ground state.", "The gap in r²SCAN is typically 20 to 30% too narrow, by our tests."], "caution": "Some of these results are doubtful; see the notes after them.", "values": {"host_band_gap_eV": 4.55, "stable_charges": [1, 0, -1], "transition_levels": [{"charges": "+1/0", "above_valence_band_eV": 3.26, "below_conduction_band_eV": 1.28}, {"charges": "0/-1", "above_valence_band_eV": 3.56, "below_conduction_band_eV": 0.99}], "formation_energy_with_fermi_level_at_valence_band_top_eV": {"+1": -0.94, "0": 2.33, "-1": 5.89}, "formation_energy_with_fermi_level_in_mid_gap_eV": 1.34, "growth_for_these_energies": {"favours_the_defect": "most", "chemical_potentials_from_elements_at_0_K_eV": {"Cl": -2.56, "O": -4.68}, "in_equilibrium_with": ["the phases into which the crystal would decompose, in its place", "solid Hf₂ON₂ from the Materials Project", "solid HfN from OQMD", "solid HfNCl from the Materials Project"]}, "unpaired_electrons": {"+1": 0, "0": 1, "-1": 0}, "capture_of_a_carrier": {"charge_before": 0, "captures": "hole", "zero_phonon_line_eV": 3.26, "relaxation_energy_eV": 1.01, "mean_phonon_energy_meV": 47, "huang_rhys_factor": null, "classical_barrier_to_nonradiative_capture_eV": null, "emission_peak_if_radiative_eV": 2.26, "emission_width_at_300_K_eV": 0.6}}, "structure": {"cell": {"a": 10.568, "b": 3.988, "c": 10.609, "beta": 90.64}, "sites": [["Hf", "2a", 0, 0, 0], ["Hf", "2a", 0.0063, 0, 0.3844], ["Hf", "2a", 0.055, 0, 0.6908], ["Hf", "2a", 0.6798, 0, 0.1912], ["Hf", "2a", 0.7188, 0, 0.4992], ["Hf", "2a", 0.7263, 0, 0.8844], ["O", "2a", 0.1095, 0, 0.1823], ["O", "2a", 0.5532, 0, 0.0202], ["O", "2a", 0.6149, 0, 0.6883], ["O", "2a", 0.8179, 0, 0.3276], ["O", "2a", 0.9054, 0, 0.8198], ["O", "2a", 0.9073, 0, 0.5551], ["N", "2a", 0.1588, 0, 0.8652], ["N", "2a", 0.1623, 0, 0.5205], ["N", "2a", 0.5637, 0, 0.3606], ["N", "2a", 0.8168, 0, 0.0552]], "relaxed_in": "r²SCAN", "starting_structure": "a calculated one from the Alexandria database"}, "ground_state": {"method": "r²SCAN", "program": "our DFT code", "energy_above_hull_meV_per_atom": 58, "magnetic_order": "none"}, "notes_on_the_results": {"notes": ["Charges from +1 to −1 were calculated, in a supercell of 80 atoms whose images lie 10.6 Å apart. There, at one mean-value k-point, away from Γ, VASP relaxed 14 defect structures with PBEsol, and then, with r²SCAN, the best at each charge that the defect held. A relaxation stops, often at its first step in the second functional, once it is predicted to gain under 4 meV more in the first or 8 meV in the second, and that gain is counted. One that runs out of steps may have up to 50 meV left. The size correction (after Kumagai and Oba) uses a static permittivity of 13 to 22 by axis. Of three sites it is on the one that is lowest at a charge of +1, by 0.85 and 1.16 eV in PBEsol. Its other charges were started only there, and on another site its levels may differ. Of the six sites that O has, only three were calculated.", "Aligned by the mean electrostatic potential, HSE06's valence-band top lies 0.50 eV below r²SCAN's, and its conduction-band bottom 0.33 eV above r²SCAN's, whose gap is 3.72 eV with the supercell's settings. These values leave out spin–orbit coupling, which narrows the ground state's gap by 0.02 eV. Unless it is said below, a deep level stays put while those edges move, so its depth changes by that edge's shift.", "The formation energies and levels are from single points in our DFT code with r²SCAN, at the same k-point, on the structures that VASP relaxed: the perfect cell's and the defect's at charges of +1, 0 and −1. The elements' energies are our DFT code's too, as the chemical potentials are. The structures, the spins, the orbitals that decide which states count and the relaxation that follows a capture are VASP's. So are r²SCAN's own gap and band edges above, and the energy by which the perfect crystal traps a carrier, which therefore compares only roughly with the energies here.", "At a charge of +1, it has 3 Hf at 2.48 to 2.77 Å, 2 O at 2.86 to 2.94 Å and 3 N at 2.88 to 3.01 Å, where O had 3 Hf at 2.02 to 2.15 Å, 2 N at 2.68 to 2.72 Å and 1 O at 2.81 Å, and lies 1.1 Å off the site. At a charge of 0, with one unpaired electron and 70% of the atoms' spin on three Hf, it has 3 Hf at 2.53 to 2.90 Å, 1 N at 2.80 Å and 4 O at 2.83 to 3.09 Å, where O had 3 Hf at 2.02 to 2.15 Å and 1 O at 2.81 Å, and lies 1.4 Å off the site. At a charge of −1, it has 3 Hf at 2.52 to 3.03 Å, 1 N at 2.76 Å and 3 O at 2.78 to 2.92 Å, where O had 3 Hf at 2.02 to 2.15 Å and 1 O at 2.81 Å, and lies 1.6 Å off the site.", "These energies put the crystal 39 meV per atom above its competing phases of other formulas, so it is taken as level with them, which narrows the chemical potentials' range or fixes them.", "At a charge of 0 the defect can capture a hole from the valence-band top, which frees 3.26 eV. The atoms then move, by 3.8 amu^½ Å in mass-weighted distance, and give 1.01 eV to phonons, so the emission peaks at 2.26 eV. Of that relaxation, 0.27 eV is the correction for the cell's size, mostly for the ions' polarisation beyond it. The motion and its forces are only those within the cell. By the forces that set off that motion, the phonons' mean energy is 47 meV. That makes the band 0.51 eV wide at half its height in the cold, and 0.60 eV at 300 K. The classical barrier to capture and the Huang–Rhys factor are too sensitive to the small forces that were left on the initial structure to be given. Any error in HSE06's gap passes into these energies. Stiff modes rule the phonons' mean energy, so a Huang–Rhys factor made from it would be a lower bound. The hole is taken from its band's edge, though by this method it first traps itself in this crystal, by perhaps 0.15 eV, which would lower the zero-phonon line by as much. In our tests in GaN, this method's emission peaks were 0.15 to 0.9 eV too low.", "Cl₂, N₂ and O₂ are taken as no richer than at 1000 K and 1 bar, and all else is at 0 K. With the Fermi level less than 0.94 eV above the valence-band top its energy is below zero, so it would form until it had pushed the Fermi level back. The supercell's shape and volume were held, and the strain around this Cl reaches its images, so the formation energies may be too high or too low.", "Only the nearest neighbours are listed, so longer bonds may be left out. HSE06 often makes so wide a gap too narrow, by a few tenths of an eV or, in the widest, by over 2 eV, so levels may lie further from one edge or both than is given, and one just inside the true gap may be missed. The edges' error also passes into the formation energies of charged states, and of those with a shallow or localised carrier.", "The remaining notes are on the crystal's structure and ground state.", "The crystal lies 58 meV per atom above another structure of this formula, one from our own calculations in space group Cmc2_1."]}, "run_times": {"this_property": ["Our DFT code, r²SCAN single point (16 atoms, 48 k-points): 26 s on 4 vCPUs (Intel Xeon).", "Our DFT code, HSE06 single point with band energies (16 atoms, 24 k-points, bands at 5 k-points): 3.0 min on 16 vCPUs (Intel Xeon).", "Our DFT code, r²SCAN single point with band energies (16 atoms, 96 k-points, bands at 4 k-points): 47 s on 4 vCPUs (Intel Xeon).", "Our DFT code, r²SCAN DFPT Γ-point phonons, permittivity and Born charges with their ground state (16 atoms, 48 k-points, further k-points of its own for the field's response): 94 s on 16 vCPUs (Intel Xeon).", "pydefect, finite-size charge corrections, 15 runs: 2 to 3 s each on 4 vCPUs, summing to 42 s.", "Our DFT code, r²SCAN single point, 4 runs (80 atoms, 1 k-point): from 22 s to 2.5 min (spin-polarised) on 4 vCPUs (Intel Xeon), summing to 4.6 min.", "Its runs, timed or not, include those on the perfect crystal, and any on an element, but not those behind its hull of competing phases."]}}